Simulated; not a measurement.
{"formula": "Ba5SeS4", "space_group": "Immm", "property": "band gap", "method": {"name": "HSE06, without phonons or spin–orbit coupling, but for the values that name the coupling", "program": "dft", "known_error": "In our tests on 150 semiconductors to which it gave 1 to 4 eV, HSE06 missed the measured gap by 0.3 eV on average, and was up to about 1 eV too narrow in ionic ones."}, "notes": ["In our tests on 16 gaps under 4 eV, HSE06 with the coupling was 0.2 eV narrower than measured on average, and it can be 1 eV narrower in an ionic crystal.", "Coordinates of k are in the reciprocal axes of the conventional cell."], "values": {"band_gap_eV": 2.99, "gap_type": "indirect", "valence_top_at": "Γ", "conduction_bottom_at": "zone-boundary point k = (0.5, 0, 0.5)", "least_direct_gap_eV": 3.03, "least_direct_gap_at": "zone-boundary point k = (0, 0, 1)", "band_gap_with_spin_orbit_eV": 2.91}, "structure": {"cell": {"a": 4.548, "b": 6.44, "c": 22.755}, "sites": [["Ba", "2a", 0, 0, 0], ["Ba", "4i", 0, 0, 0.1993], ["Ba", "4i", 0, 0, 0.3964], ["Se", "2d", 0.5, 0, 0.5], ["S", "4j", 0.5, 0, 0.1005], ["S", "4j", 0.5, 0, 0.2984]], "relaxed_in": "r²SCAN+rVV10", "starting_structure": "a calculated one from the Alexandria database"}, "ground_state": {"method": "r²SCAN+rVV10", "program": "dft", "energy_above_hull_meV_per_atom": 4, "band_gap_eV": 2.41, "magnetic_order": "none"}, "notes_on_the_results": {"notes": ["The gap with spin–orbit coupling is HSE06's, less the 0.08 eV that the coupling takes from the gap in r²SCAN on this structure."]}, "run_times": {"this_property": ["HSE06 single point with band energies (10 atoms, 25 k-points, bands at 3 k-points): 20 s on 16 vCPUs (AMD EPYC).", "r²SCAN single point, 2 runs (10 atoms): 11 s (25 k-points) and 19 s (120 k-points) on 4 vCPUs (AMD EPYC).", "r²SCAN single point with band energies, 2 runs (10 atoms, 25 k-points): 11 s (bands at 20 k-points) and 16 s (bands at 52 k-points) on 4 vCPUs (AMD EPYC).", "r²SCAN+SOC single point with band energies (10 atoms, 25 k-points, with a search for the band edges over many further k-points): 21 s on 16 vCPUs (AMD EPYC).", "Together these used 15 vCPU-minutes.", "Of these, the runs added for a study of the band edges with spin–orbit coupling (methods run: r²SCAN, r²SCAN+SOC) used 9.4 vCPU-minutes.", "A calculation may also rest on runs that weren't added for it."]}}